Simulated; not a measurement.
{"formula": "Y6Ni2Zn", "space_group": "Immm", "property": "electric field gradients and quadrupole couplings", "method": {"name": "r²SCAN", "program": "our DFT code", "known_error": "In our tests on 74 crystals, 83 quadrupole couplings of various elements lay typically 10% from the measured ones, and within 25% four times in five, though small ones can be far off."}, "notes": ["The gradients are for atoms at rest. Vzz is the tensor's principal value of largest size. A coupling is the size of eQVzz/h, for the isotope's tabulated quadrupole moment Q (Stone, IAEA, INDC(NDS)-0833, 2021). A site's number counts its element's sites in the structure's order."], "caution": "Some of these results are doubtful; see the notes after them.", "structure": {"cell": {"a": 9.353, "b": 9.649, "c": 9.862}, "sites": [["Y", "8l", 0, 0.3076, 0.2386], ["Y", "8m", 0.1918, 0, 0.1731], ["Y", "8n", 0.2796, 0.3215, 0], ["Ni", "4g", 0, 0.1533, 0], ["Ni", "4i", 0, 0, 0.3835], ["Zn", "2b", 0, 0.5, 0.5], ["Zn", "2d", 0.5, 0, 0.5]], "relaxed_in": "r²SCAN", "starting_structure": "a calculated one from the Alexandria database"}, "values": {"sites": {"Y1": {"Vzz_1e21_V_per_m2": -4.72, "asymmetry": 0.98}, "Y2": {"Vzz_1e21_V_per_m2": 1.43, "asymmetry": 0.25}, "Y3": {"Vzz_1e21_V_per_m2": -7.55, "asymmetry": 0.06}, "Ni1": {"Vzz_1e21_V_per_m2": 5.62, "asymmetry": 0.54, "isotope": "61Ni", "quadrupole_coupling_size_MHz": 22.0, "highest_NQR_line_MHz": 11.5}, "Ni2": {"Vzz_1e21_V_per_m2": -4.02, "asymmetry": 0.36, "isotope": "61Ni", "quadrupole_coupling_size_MHz": 15.7, "highest_NQR_line_MHz": 8.04}, "Zn1": {"Vzz_1e21_V_per_m2": 0.87, "asymmetry": 0.78, "Vzz_axis": "along b", "isotope": "67Zn", "quadrupole_coupling_size_MHz": 2.56, "highest_NQR_line_MHz": 0.702}, "Zn2": {"Vzz_1e21_V_per_m2": 2.48, "asymmetry": 0.65, "Vzz_axis": "along b (towards a neighbouring Ni)", "isotope": "67Zn", "quadrupole_coupling_size_MHz": 7.33, "highest_NQR_line_MHz": 2.05}}}, "ground_state": {"method": "r²SCAN", "program": "our DFT code", "energy_above_hull_meV_per_atom": 3, "magnetic_order": "none"}, "notes_on_the_results": {"notes": ["The gradient at Ni1 and Ni2 is less sure than the known error says. In our repeats of gradients over 0.3 × 10²¹ V/m² that passed our other checks, our DFT code's and VASP's sizes differed by over a quarter at 17 of 48 sites of Ni and 12 of 44 of Ir, against 4% of all others.", "At Y1, Y2, Y3, Ni1 and Ni2, a coarser mesh of k-points may change the gradient by up to a quarter, or by 0.04 × 10²¹ V/m² where it is small.", "Where the asymmetry is near 1, Vzz's sign and axis say little."]}, "run_times": {"this_property": ["Our DFT code, r²SCAN single point with electric field gradients, 2 runs (18 atoms): 23 s (6×6×6 k-mesh) and 43 s (500 k-points) on 16 vCPUs (AMD EPYC)."]}}